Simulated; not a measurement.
{"formula": "CaAu6Sn2", "space_group": "P4/mmm", "property": "Mössbauer parameters", "of": {"nucleus": "119Sn"}, "method": {"name": "r²SCAN", "program": "dft", "known_error": "In our tests its isomer shifts missed 27 measured ones by 0.12 mm/s on average, and its splittings were typically a quarter off, and too large for tin(II)."}, "notes": ["The parameters are for atoms at rest. Velocities are for the γ ray of 23.87 keV. The splitting has the sign of eQVzz, for the excited level's tabulated quadrupole moment Q of −132 mb (Stone, IAEA, INDC(NDS)-0833, 2021).", "The isomer shift is against CaSnO₃ or SnO₂, from the density at the nucleus by a straight line that is fitted to the measured shifts of 27 sites. How well it ranks similar crystals hasn't been tested.", "Spin–orbit coupling is left out, which can move the gradients at and beside Au and Sn. In our tests it moved some heavy elements' by next to nothing, and Bi's in Bi₂Se₃ by over half."], "values": {"sites": {"Sn": {"isomer_shift_mm_per_s": 1.7, "quadrupole_splitting_mm_per_s": -0.47, "Vzz_1e21_V_per_m2": 5.65, "asymmetry": 0, "Vzz_axis": "along c (along its bonds to Au and Sn)"}}}, "structure": {"cell": {"a": 4.734, "c": 8.676}, "sites": [["Ca", "1a", 0, 0, 0], ["Au", "1b", 0, 0, 0.5], ["Au", "1d", 0.5, 0.5, 0.5], ["Au", "4i", 0, 0.5, 0.3095], ["Sn", "2h", 0.5, 0.5, 0.1598]], "relaxed_in": "r²SCAN", "starting_structure": "a guess, made by putting other elements into a known structure and scaling its cell"}, "ground_state": {"method": "r²SCAN", "program": "dft", "energy_above_hull_meV_per_atom": 122, "magnetic_order": "none"}, "notes_on_the_results": {"notes": ["By Löwdin's projections, Sn's valence shell holds 1.45 s and 3.17 p electrons, of which the p orbital along the axis of Vzz holds 0.94 electrons, and the two across it 1.12 each on average. These counts move charge from anions to cations, so they compare only between sites with like neighbours, and to about 0.03 electron. In our tests an imbalance of under 0.2 electron followed the gradient poorly. In a few test crystals an s electron was worth about +3.6 mm/s of shift, and a p electron −0.4."]}, "run_times": {"this_property": ["r²SCAN single point with electric field gradients (9 atoms, 2,016 k-points): 15 s on 16 vCPUs (AMD EPYC).", "r²SCAN single point with electric field gradients (9 atoms, 968 k-points): 19 s on 4 vCPUs (AMD EPYC).", "r²SCAN single point (9 atoms, 486 k-points): 28 s on 4 vCPUs (AMD EPYC).", "Together these used 7.1 vCPU-minutes."]}}